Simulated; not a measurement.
{"series": "Cu(111) | 4 atomic planes of Ti(0001) | another conductor", "what_changes": "that conductor, and with it the match of the lattices", "about": "These values are gathered from the members' own records, and the series may have further members that aren't given here. A pair of members is compared in the methods that have both. The methods disagree on it if two put it in opposite orders, each by more than any stated margin, and it's otherwise too close to tell if one is within that margin. Signs are counted likewise. A percentage is null where the mean size is within the margin. Agreement between methods doesn't show that they're right.", "quantities": [{"quantity": "the specific resistance at 300 K, in fΩ m²", "methods_and_checks": [{"for": ["Cu(111)", "Mo(110)", "Ru(0001)", "W(110)"], "about": "Landauer transmission at zero bias between perfect leads, by plane-wave DFT, with every method on one structure. The value is 1/G − (1/G₁ + 1/G₂)/2, where G₁ and G₂ are the ballistic conductances of the two leads alone. This method missed its lab check. On sharp joins of 27 pairs of elemental metals, the main method differed from the resistances measured in cold, mostly sputtered multilayers by a factor of 1.8 on average, with 16 too high, and several off by over threefold. A magnet counted by a quarter of the sum of its two spins' resistances. Without the 4 pairs that mix most in those samples the mean factor was 1.6. Where two pairs' measurements differ by over 75%, it ordered them rightly 83% of the time. Through a layer of h-BN it was many orders of magnitude under the one measurement, whose transferred sheet may not have been in clean contact. We found no usable measurement for a conducting liner, a residue or a compound's join."}, {"for": ["Co(0001)"], "about": "Landauer transmission at zero bias between perfect leads, by plane-wave DFT, with every method on one structure. The value is 1/G − (1/G₁ + 1/G₂)/2, where G₁ and G₂ are the ballistic conductances of the two leads alone. In a magnet each spin's resistance is found alone, and the two are combined in parallel. This method missed its lab check. On sharp joins of 27 pairs of elemental metals, the main method differed from the resistances measured in cold, mostly sputtered multilayers by a factor of 1.8 on average, with 16 too high, and several off by over threefold. A magnet counted by a quarter of the sum of its two spins' resistances. Without the 4 pairs that mix most in those samples the mean factor was 1.6. Where two pairs' measurements differ by over 75%, it ordered them rightly 83% of the time. Through a layer of h-BN it was many orders of magnitude under the one measurement, whose transferred sheet may not have been in clean contact. We found no usable measurement for a conducting liner, a residue or a compound's join."}], "members": [{"member": "Cu(111)", "note": "4:3:4 cells of Cu:Ti:Cu, with their closest rows 30° apart and strains of up to 0.4%. Other forms, in r²SCAN: 4.85 (0.01 J/m² higher).", "r²SCAN": 4.98, "PBEsol": 4.11, "LAK": 5.56}, {"member": "Co(0001)"}, {"member": "Mo(110)", "note": "10:9:12 cells of Mo:Ti:Cu, with their closest rows 0° and 29° apart and strains of up to 1.9%. Other forms, in r²SCAN: 5.02 (0.01 J/m² higher).", "r²SCAN": 5.03, "PBEsol": 4.38, "LAK": 5.79}, {"member": "Ru(0001)", "note": "19:13:16 cells of Cu:Ti:Ru, with their closest rows 10° and 14° apart and strains of up to 2.4%.", "r²SCAN": 4.1, "PBEsol": 3.61, "LAK": 4.6}, {"member": "W(110)", "note": "10:9:12 cells of W:Ti:Cu, with their closest rows 0° and 29° apart and strains of up to 2.2%. Other forms, in r²SCAN: 6.24 (0.01 J/m² higher).", "r²SCAN": 6.0, "PBEsol": 5.21, "LAK": 7.07, "PBEsol+SOC": 5.63}]}, {"quantity": "the work of adhesion (the least, where several interfaces were parted), in J/m²", "methods_and_checks": ["Plane-wave DFT, at 0 K, with the other methods as single points. Works of adhesion missed our lab check, on 12 similar pairs, nearly all with Cu. Clean cells at 0 K differed from the measurements, most of which were made hot, by 99% of their size on average (10 too high)."], "members": [{"member": "Cu(111)", "note": "4:3:4 cells of Cu:Ti:Cu, with their closest rows 30° apart and strains of up to 0.4%.", "r²SCAN": 3.36, "PBEsol": 3.64, "RPBE": 2.73}, {"member": "Co(0001)"}, {"member": "Mo(110)", "note": "10:9:12 cells of Mo:Ti:Cu, with their closest rows 0° and 29° apart and strains of up to 1.9%.", "r²SCAN": 3.32, "PBEsol": 3.61, "RPBE": 2.72}, {"member": "Ru(0001)", "note": "19:13:16 cells of Cu:Ti:Ru, with their closest rows 10° and 14° apart and strains of up to 2.4%.", "r²SCAN": 3.33, "PBEsol": 3.61, "RPBE": 2.73}, {"member": "W(110)", "note": "10:9:12 cells of W:Ti:Cu, with their closest rows 0° and 29° apart and strains of up to 2.2%.", "r²SCAN": 3.3, "PBEsol": 3.59, "RPBE": 2.7}]}]}